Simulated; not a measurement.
{"material": "amorphous In₄₇Zn₃₀Zr₂₃ oxide", "nominal_atomic_percent": {"In": 19.07, "O": 59.43, "Zn": 12.17, "Zr": 9.33}, "how_its_cells_were_made": "The learned potential PET-MAD-S 1.6 cooled 6 melts of about 98 atoms (starting temperature 3400 to 4100 K) at 78 to 250 K/ps, with its pressure corrected to DFT's, to 45% of their starting temperature, and then to 300 K in a few ps. VASP, in r²SCAN+rVV10 without spin, then relaxed each glass's atoms and volume at 0 K. Springs kept the hot anions from pairing. So fast a quench leaves more disorder than a real glass has, and the composition may really crystallise or unmix.", "cell": "Number 6 of 6. One cell's values scatter about the glass's.", "atoms_in_the_cell": {"In": 18, "O": 57, "Zn": 12, "Zr": 9}, "structure": {"method": "A learned potential's quench, last relaxed in r²SCAN+rVV10 by our DFT code.", "cubic_cell_side_angstrom": 10.801, "positions_angstrom": {"In": [[5.97, 6.61, 9.9], [9.68, 6.62, 6.31], [2.33, 7.59, 9.8], [2.71, 10.63, 1.58], [8.43, 9.96, 4.66], [6.97, 6.73, 4.71], [9.79, 3.57, 5.24], [3.66, 2.43, 3.3], [6.27, 4.75, 2.15], [10.29, 9.94, 1.5], [10.41, 4.53, 8.85], [6.91, 9.1, 7.44], [0.3, 2.17, 10.76], [3.98, 10.39, 5.93], [4.66, 4.68, 5.3], [7.23, 3.45, 9.99], [4.01, 2.91, 0.18], [9.43, 1.0, 7.59]], "O": [[2.41, 8.47, 7.84], [10.13, 10.44, 5.9], [8.8, 9.97, 8.74], [2.82, 3.89, 4.51], [1.28, 9.38, 2.64], [8.04, 1.72, 9.13], [3.13, 5.7, 6.44], [7.4, 7.53, 8.74], [1.97, 1.24, 3.07], [3.73, 0.65, 7.69], [5.43, 2.33, 9.62], [0.75, 0.03, 8.06], [10.59, 4.16, 0.25], [5.47, 3.51, 3.57], [9.8, 0.32, 3.27], [7.8, 3.52, 1.25], [0.34, 8.51, 10.45], [4.69, 0.79, 4.42], [1.43, 5.61, 9.43], [2.32, 2.15, 10.13], [8.26, 4.69, 8.66], [8.52, 2.48, 6.39], [6.06, 10.0, 9.27], [0.66, 2.28, 5.52], [5.09, 8.74, 6.38], [10.35, 7.71, 7.91], [1.98, 10.12, 5.44], [4.33, 1.26, 1.62], [5.77, 3.16, 6.46], [6.97, 9.12, 3.23], [8.15, 8.09, 5.75], [0.34, 7.73, 5.29], [5.98, 5.93, 6.35], [5.93, 7.46, 1.03], [7.3, 10.76, 6.3], [7.31, 1.08, 3.82], [0.46, 5.75, 2.47], [9.61, 3.27, 3.2], [8.75, 6.7, 0.22], [2.68, 6.96, 3.58], [2.94, 3.99, 1.63], [3.06, 9.61, 10.45], [7.91, 5.97, 2.79], [10.74, 2.46, 8.66], [6.88, 0.69, 1.28], [2.85, 6.8, 0.86], [5.67, 4.75, 0.1], [9.34, 1.12, 0.66], [4.15, 6.62, 8.95], [8.44, 5.23, 5.43], [9.61, 8.3, 2.79], [5.28, 6.24, 3.48], [0.04, 4.83, 6.71], [8.49, 9.31, 0.44], [4.24, 9.42, 2.5], [0.94, 0.3, 0.58], [2.9, 3.29, 7.62]], "Zn": [[4.05, 7.27, 7.0], [6.79, 1.74, 5.63], [1.25, 10.16, 9.74], [7.3, 4.41, 6.94], [1.79, 4.05, 6.17], [1.55, 5.15, 0.61], [1.87, 1.75, 8.21], [9.54, 4.84, 1.88], [4.67, 2.39, 7.82], [4.23, 10.4, 9.2], [2.99, 5.08, 8.33], [2.2, 5.07, 3.16]], "Zr": [[7.9, 7.74, 1.74], [9.28, 8.1, 9.62], [8.47, 1.85, 2.32], [7.55, 0.15, 10.21], [4.13, 7.46, 2.24], [0.75, 7.61, 3.35], [0.71, 0.63, 4.46], [5.77, 0.01, 2.82], [0.81, 9.13, 6.86]]}}, "density": {"method": "The volume that VASP's r²SCAN+rVV10 gave after the learned potential's quench.", "known_error": "It was 4% from the measured density (root mean square) in 45 oxide glasses and dense films.", "g_per_cm3": 6.04}, "thermal_conductivity": {"method": "Calculated by the harmonic theory of Allen and Feldman, in r²SCAN+rVV10 without spin, by our plane-wave PAW DFT code. That relaxed the cell's atoms again at its volume, to 0.003 eV/Å, and found its force constants by perturbation theory, at 500 eV and Γ. They were interpolated to 4×4×4 wavevectors, with the long-ranged forces of the Born charges. A mode's diffusivity sums its couplings to the others by the heat flux, and we gave that sum's delta function a Gaussian's standard deviation of 1 meV, which is four spacings of the lower half of the modes. The modes have Bose–Einstein statistics, and the structure is frozen at every temperature. Anharmonicity, the long free paths of sound waves, any electrons' heat and a film's interfaces are left out.", "known_error": "It usually reads low, and it failed its check on films. For about 55 bulk oxide glasses at room temperature, it gave a median 0.8 of the measured value, and 0.65 to 1.1 for eight in ten. About a quarter of those were measured as diffusivities, which we multiplied by our own heat capacities. For 19 oxide and nitride films the median was 0.8 too, but that range was 0.5 to 1.6, and it predicted the changes between one laboratory's films no better than assuming none. In–Zn and In–Ga–Zn oxides read 0.45 to 0.75, and no oxide of Hf or Zr could be checked. Other temperatures are nearly unchecked, and the cold values can be much lower still, as Si₃N₄'s was at 100 K.", "at_300_k_w_per_m_k": 0.819, "along_x_y_and_z_at_300_k_w_per_m_k": [0.821, 0.849, 0.786], "by_temperature_w_per_m_k": {"100 K": 0.459, "150 K": 0.603, "200 K": 0.703, "250 K": 0.771, "300 K": 0.819, "400 K": 0.876, "500 K": 0.907, "600 K": 0.925}}, "dielectric_response": {"method": "Perturbation theory in r²SCAN+rVV10 by our DFT code, on a shifted 2×2×2 mesh, with the ions' part from the harmonic modes at Γ. One soft mode can dominate that part in a cell.", "known_error": "These weren't themselves checked against measurements. In 356 oxide cells both constants were a median 2% above those of a method in VASP, whose static constant erred by about 25% against measured oxides. That one was 1.6 to 1.8 times too high for five of nine films with much La or Zr, and only 0.4 to 0.6 of the four highest measured constants, those of Nb₂O₅, SrTa₂O₆, LaLuO₃ and a bismuth borate.", "electronic_dielectric_constant": 4.35, "static_dielectric_constant": 18.3, "mean_born_charges_e": {"In": 3.26, "O": -2.27, "Zn": 2.16, "Zr": 4.97}}, "notes_on_the_results": {"remarks": ["2 of the 6 melts showed Bragg peaks at first, and ended amorphous only when cooled again, faster."]}, "run_times": ["r²SCAN+rVV10 relaxation, perturbation theory with a field and Allen–Feldman sums in our DFT code (96 atoms): 618 s on 16 vCPUs (AMD EPYC)."]}